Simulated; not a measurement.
{"formula": "TaNb2O7F", "space_group": "Cmmm", "property": "band gap under pressure", "method": {"name": "r²SCAN, from cells of slightly less and more volume with the shape and atoms relaxed, at 0 K", "program": "dft", "known_error": "In our tests of r²SCAN on nine mostly stiff crystals without moments, the gap's dE/d ln V was on average 1.0 eV from the measured one and its dE/dP 7 meV per GPa, though a soft crystal's error per GPa can be many times that."}, "notes": ["The slopes leave out spin–orbit coupling, which can change them.", "The remaining notes are on the crystal's structure and ground state.", "The gap in r²SCAN is typically 20 to 30% too narrow, by our tests."], "caution": "Some of these results are doubtful; see the notes after them.", "values": {"gap_slope_with_pressure_meV_per_GPa": 12.7, "gap_slope_with_log_volume_eV": -3.06, "least_direct_gap_slope_with_log_volume_eV": -3.63, "hydrostatic_bulk_modulus_GPa": 241}, "structure": {"cell": {"a": 6.454, "b": 10.718, "c": 3.841}, "sites": [["Ta", "2a", 0, 0, 0], ["Nb", "4i", 0, 0.3018, 0], ["O", "2d", 0, 0, 0.5], ["O", "4j", 0, 0.315, 0.5], ["O", "8p", 0.1911, 0.1461, 0], ["F", "2b", 0.5, 0, 0]], "relaxed_in": "r²SCAN", "starting_structure": "a calculated one, made by putting other elements into a structure from the Materials Project or the Crystallography Open Database and relaxing it with the learned potential PET-OMat"}, "ground_state": {"method": "r²SCAN", "program": "dft", "energy_above_hull_meV_per_atom": 9, "band_gap_eV": 2.27, "band_gap_with_spin_orbit_eV": 2.26, "magnetic_order": "none"}, "notes_on_the_results": {"notes": ["With 2% less and more volume (steps of 0.02 in ln V), and the shape and atoms relaxed, the pressure changes by +5.04 and −4.61 GPa, which is a bulk modulus of 241 GPa. Each 1% of volume changes a by 0.39%, b by 0.34% and c by 0.27%.", "The r²SCAN gap changes by +64 meV when squeezed and by −59 meV when stretched, so dE/d ln V is −3.06 eV and dE/dP is 12.7 meV per GPa.", "The least direct gap changes by +73 meV when squeezed and by −72 meV when stretched, so its dE/d ln V is −3.63 eV and its dE/dP is 15.1 meV per GPa.", "A small strain leads to a lower energy, so the structure may be unstable, and these results are for it with its symmetry kept."]}, "run_times": {"this_property": ["r²SCAN relaxation in a fixed cell, 6 runs (11 atoms, 288 k-points): from 6 s (4 steps) to 12 s (5 steps) on 16 vCPUs (AMD EPYC), summing to 50 s.", "r²SCAN single point with band energies, 3 runs (11 atoms, 72 k-points, bands at 47 k-points): 9 to 10 s each on 4 vCPUs (AMD EPYC), summing to 28 s.", "Together these used 15 vCPU-minutes."]}}